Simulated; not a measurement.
{"formula": "CsZnBP2O8", "space_group": "P-1", "property": "lattice thermal conductivity", "of": {"temperature_K": 600}, "method": {"name": "the phonons' Boltzmann equation with three-phonon, four-phonon and isotope scattering, and wave-like tunnelling between branches, on forces from r²SCAN", "program": "The DFT code, phono3py 4.13 and FourPhonon 1.3, with our own scripts for the force constants", "known_error": "In our tests near 300 K, some in PBEsol, crystals that were too anharmonic for this method or had imaginary modes came out at 0.3 to 4 times the measured value."}, "notes": ["Wavevectors q are in the reciprocal axes of the conventional cell.", "The remaining notes are on the crystal's structure and ground state.", "The gap in r²SCAN is typically 20 to 30% too narrow, by our tests."], "caution": "Some of these results are doubtful; see the notes after them.", "values": {"conductivity_W_per_m_K": null}, "structure": {"cell": {"a": 7.53, "b": 7.903, "c": 8.032, "alpha": 117.93, "beta": 102.84, "gamma": 104.64}, "sites": [["Cs", "2i", 0.2377, 0.3494, 0.0939], ["Zn", "2i", 0.2965, 0.7077, 0.7572], ["B", "2i", 0.2028, 0.9342, 0.4336], ["P", "2i", 0.0567, 0.2279, 0.4346], ["P", "2i", 0.4601, 0.901, 0.2277], ["O", "2i", 0.0475, 0.7602, 0.4147], ["O", "2i", 0.0851, 0.8029, 0.7555], ["O", "2i", 0.1019, 0.0297, 0.3499], ["O", "2i", 0.2476, 0.426, 0.5492], ["O", "2i", 0.2979, 0.8302, 0.3011], ["O", "2i", 0.3428, 0.0917, 0.6469], ["O", "2i", 0.399, 0.7203, 0.0086], ["O", "2i", 0.4867, 0.1108, 0.2576]], "relaxed_in": "r²SCAN", "starting_structure": "a measured one from the Crystallography Open Database"}, "ground_state": {"method": "r²SCAN", "program": "dft", "energy_above_hull_meV_per_atom": 0, "magnetic_order": "none"}, "notes_on_the_results": {"notes": ["The conductivity isn't settled, since at 600 K the calculated widths of its phonons are on average 9.1% of their frequencies, and we trust this perturbation theory only up to 8%. Without four-phonon scattering, whose calculated rates are unsure once they are so high, the mean width would be 4.7%. The fitted force constants give no imaginary phonon.", "The solution itself came to 0.93 W/(m K), as a mean over directions. That and the figures below may be far off, and count as no values. In our tests, crystals that were too anharmonic mostly came out at 0.4 to 0.9 times their measured conductivities, but CuI at 4 times. The force constants were fitted to the forces in 142 randomly displaced supercells, with Born charges found by perturbation theory with r²SCAN.", "By direction, the solution came to 1.27 W/(m K) along a, 0.80 along b and 0.84 along c, and its principal values are 0.67, 0.85 and 1.28. The lowest lies 22° from the normal to a and c.", "The heat capacity is 2.43 MJ/(m³ K). In displacements as large as classical thermal motion's, the cubic forces are 19% of the harmonic ones. The strongest bonds set that figure, which says little of a loosely held atom. Over all the modes, most of which carry little heat, the phonons' widths are on average 9.1% of their frequencies, and would be 4.7% without four-phonon scattering. Four-phonon collisions make 31% of the scattering of those that carry the heat.", "Half of the heat is carried by phonons below 52 cm⁻¹, and nine tenths below 867, in a spectrum that reaches 1230 and whose widest gap runs from 703 to 841. Half is carried by free paths of over 1.2 nm, in modes that hold 2.1% of the heat capacity. Half is carried by phonons that are faster than 1.9 km/s, and half by those that live longer than 1.2 ps. These medians follow whichever modes still carry the heat, so more scattering can raise them.", "By frequency, in steps of 200 cm⁻¹ from zero, the shares of the heat are 68, 8, 6, 8, 5 and 5%, with 1% above 1200. By branch, counted from the lowest at each wavevector, the first 6 carry 20, 16, 10, 3, 1 and 2%, and the other 72 together 48%.", "These are the 8 modes with the largest shares of the heat on this mesh of 245 wavevectors, each with its number of equivalent wavevectors, its frequency, speed and lifetime, and their joint share: branch 2 at q = (1/7, 0, 0), ×2, 24 cm⁻¹, 3.6 km/s, 7.0 ps, 3.6%; branch 2 at q = (1/7, −1/7, 0), ×2, 19 cm⁻¹, 2.9 km/s, 9.3 ps, 3.2%; branch 1 at q = (1/7, 0, 0), ×2, 14 cm⁻¹, 2.3 km/s, 13 ps, 2.8%; branch 3 at q = (1/7, 0, 0), ×2, 28 cm⁻¹, 4.1 km/s, 4.0 ps, 2.7%; branch 3 at q = (0, 1/7, 0), ×2, 28 cm⁻¹, 3.6 km/s, 5.0 ps, 2.6%; branch 1 at q = (0, 1/7, 0), ×2, 13 cm⁻¹, 1.9 km/s, 16 ps, 2.4%; branch 2 at q = (0, 1/7, 0), ×2, 16 cm⁻¹, 2.7 km/s, 7.7 ps, 2.4%; branch 1 at q = (0, 1/7, −1/5), ×2, 19 cm⁻¹, 2.5 km/s, 5.8 ps, 1.9%. The modes nearest Γ also stand for the longer waves that the mesh misses, so their shares, and those of the lowest frequencies, depend on the mesh. The four-phonon rates are sampled at random, so the lifetime and share of a mode that is scattered mostly that way can be far off.", "It would be 24% higher without four-phonon scattering, 1% higher with one isotope of each element, and the same by relaxation times, which treat every collision as resisting the flow. Tunnelling between modes gives 61% of it, or 0.57 W/(m K), which is left out of the shares of the heat above. Our own correction for the longest sound waves, which phono3py's mesh samples poorly, gives 5% of the conductivity. In grains of 100 nm, whose walls scatter every phonon, it is 0.90 W/(m K), or 97% as much. That includes 0.57 W/(m K) of tunnelling, which was calculated again with the walls' scattering added to the modes' widths. Of the heat in those grains, tunnelling aside, half is carried below 64 cm⁻¹ and nine tenths below 871, and the lowest three branches carry 42%. With tunnelling, the conductivity within such a grain is 1.24 W/(m K) along a, 0.78 along b and 0.83 along c. Tunnelling isn't calculated again for the mean values without four-phonon scattering and with one isotope of each element, but is held at 0.57 W/(m K).", "By the fitted force constants, the lowest optical mode at Γ is 40 cm⁻¹, with 97% of its kinetic energy on Cs; and the lowest mode of the waves that double the cell, at q = (0, 1/2, 0), is 29 cm⁻¹, with 63% of its kinetic energy on Cs and 18% on O. Under 40 cm⁻¹ the fit can be off by tens of cm⁻¹, and can hide a weak instability. A mode can be low because its atoms are heavy, so these shares needn't show which atom is held most loosely.", "At 600 K its phonons are strongly damped. Heat then also shifts their frequencies, which is left out, and can change the value by a third or more.", "A separate calculation of its harmonic spectrum, by frozen waves, found no imaginary mode at its own wavevectors."]}, "run_times": {"this_property": ["Drawing of randomly displaced supercells: 6 s on 4 vCPUs (AMD EPYC).", "r²SCAN single point, 138 runs: from 7 s (104 atoms, 2 k-points) to 45 s (130 atoms, 9 k-points) on 16 vCPUs, summing to 30 min.", "r²SCAN single point, 8 runs: from 15 s to 22 s (both of those: 78 atoms, 2 k-points) on 4 vCPUs (AMD EPYC), summing to 2.6 min.", "r²SCAN DFPT permittivity and Born charges with their ground state (26 atoms, 3×3×3 k-mesh, further k-points of its own for the field's response): 21 s on 16 vCPUs (AMD EPYC).", "phono3py and FourPhonon, phonon Boltzmann transport with three-phonon scattering and randomly sampled four-phonon processes, after a fit of force constants to given forces (26 atoms, 245 three-phonon q-points): 27 min on 16 vCPUs (AMD EPYC).", "Together these used 15 vCPU-hours."]}}